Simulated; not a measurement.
{"formula": "YCrO4", "space_group": "I4_1/amd", "property": "the elastic constants, and the bulk, shear and Young's moduli", "method": {"name": "small strains, starting from the crystal as relaxed in PBEsol", "program": "our DFT code", "run_in": "PBEsol", "as_run": ["Our DFT code strained the relaxed crystal, in PBEsol."], "in_general": "The cell is strained slightly along each independent direction, its atoms are relaxed, and the elastic constants are read from the stresses, in the ground state's own method and magnetic order. The moduli are Hill's means for a dense polycrystal at 0 K. They say how a perfect crystal gives at first, and nothing of when it yields or breaks. Our DFT code, VASP or ABINIT gives the forces and stresses, and our own scripts fit the constants to them. Outside our DFT code they also relax the atoms, and they correct VASP's stress for its cutoff.", "caveats": ["The ground state's runs didn't search the filling of the open d or f shell, so a state of lower energy, perhaps with a gap, may have been missed."]}, "notes": ["Our DFT code strained the relaxed crystal, in PBEsol."], "caution": "Some of these results are doubtful; see the notes after them.", "structure": {"origin_choice": 2, "cell": {"a": 7.087, "c": 6.199}, "sites": [["Y", "4a", 0, 0.75, 0.125], ["Cr", "4b", 0, 0.25, 0.375], ["O", "16h", 0, 0.0666, 0.2005]], "relaxed_in": "PBEsol", "starting_structure": "a measured one from the Crystallography Open Database"}, "values": {"bulk_modulus_in_GPa": 137, "shear_modulus_in_GPa": 47, "Young's_modulus_in_GPa": 126}, "notes_on_the_results": {"notes": ["Elastic constants in GPa (atoms relaxed under strains of about 2%, x along a and y in the plane of a and b): C₁₁ = 231, C₁₂ = 58.7, C₁₃ = 90.9, C₃₃ = 311, C₄₄ = 45.8, C₆₆ = 14.4.", "A polycrystal, by Hill's mean: bulk modulus 137 GPa, shear modulus 46.7 GPa, Young's modulus 126 GPa, Poisson's ratio 0.35. The crystal is so anisotropic that the mean is only a rough guide, since Reuss's and Voigt's bounds put the shear modulus between 36.7 and 56.7 GPa."]}, "run_times": {"this_calculation": ["Our DFT code, PBEsol relaxation in a fixed cell for the elastic constants, 5 runs (12 atoms, 12×12×12 k-mesh, spin-polarised): from 37 s (2 steps) to 3.7 min (7 steps) on 16 vCPUs, summing to 9.6 min."]}}